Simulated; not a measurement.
{"formula": "Mg8V5O16", "space_group": "P1", "property": "electric field gradients and quadrupole couplings", "method": {"name": "r²SCAN+U (U = 1 eV on V)", "program": "dft", "known_error": "In our tests on 74 crystals, none a known magnet or with a U, 83 quadrupole couplings lay typically 10% from the measured ones, but small ones can be far off, and in four salts with nearly degenerate d orbitals Fe's Mössbauer splittings were mostly 1.6 to 3 times too large."}, "notes": ["The gradients are for atoms at rest. Vzz is the tensor's principal value of largest size. A coupling is the size of eQVzz/h, for the isotope's tabulated quadrupole moment Q (Stone, IAEA, INDC(NDS)-0833, 2021). A site's number counts its element's sites in the structure's order.", "The gradients are those of the magnetic state, whose order, uneven filling of the orbitals or slight distortion can give a site a gradient or an asymmetry that the structure's symmetry forbids. Where it makes a site's atoms differ, the largest is given. An NQR line leaves out the hyperfine field of that order, which would split it.", "The remaining notes are on the crystal's structure and ground state.", "In our tests on oxides, the gap in r²SCAN with a U missed measured ones by 0.5 eV on average, and was about as often too wide as too narrow.", "r²SCAN+U can choose the wrong magnetic order, or give one to a crystal that really has none."], "caution": "Some of these results are doubtful; see the notes after them.", "values": {"sites": {"Mg1": {"Vzz_1e21_V_per_m2": -0.22, "asymmetry": 0.43, "isotope": "25Mg", "quadrupole_coupling_size_MHz": 1.06, "highest_NQR_line_MHz": 0.309}, "Mg2": {"Vzz_1e21_V_per_m2": 0.2, "asymmetry": 0.66, "isotope": "25Mg", "quadrupole_coupling_size_MHz": 0.975, "highest_NQR_line_MHz": 0.273}, "Mg3": {"Vzz_1e21_V_per_m2": -0.54, "asymmetry": 0.69, "isotope": "25Mg", "quadrupole_coupling_size_MHz": 2.6, "highest_NQR_line_MHz": 0.724}, "Mg4": {"Vzz_1e21_V_per_m2": 0.65, "asymmetry": 0.16, "isotope": "25Mg", "quadrupole_coupling_size_MHz": 3.12, "highest_NQR_line_MHz": 0.932}, "Mg5": {"Vzz_1e21_V_per_m2": 0.3, "asymmetry": 0.53, "isotope": "25Mg", "quadrupole_coupling_size_MHz": 1.45, "highest_NQR_line_MHz": 0.414}, "Mg6": {"Vzz_1e21_V_per_m2": 0.24, "asymmetry": 0.71, "isotope": "25Mg", "quadrupole_coupling_size_MHz": 1.14, "highest_NQR_line_MHz": 0.317}, "Mg7": {"Vzz_1e21_V_per_m2": -0.62, "asymmetry": 0.29, "isotope": "25Mg", "quadrupole_coupling_size_MHz": 2.97, "highest_NQR_line_MHz": 0.877}, "Mg8": {"Vzz_1e21_V_per_m2": -0.56, "asymmetry": 0.5, "isotope": "25Mg", "quadrupole_coupling_size_MHz": 2.68, "highest_NQR_line_MHz": 0.77}, "V1": {"Vzz_1e21_V_per_m2": 8.17, "asymmetry": 0.68, "Vzz_axis": "at 29° to its shortest bond (to O)", "isotope": "51V", "quadrupole_coupling_size_MHz": 10.3, "highest_NQR_line_MHz": 2.09}, "V2": {"Vzz_1e21_V_per_m2": -6.48, "asymmetry": 0.29, "Vzz_axis": "towards a neighbouring O", "isotope": "51V", "quadrupole_coupling_size_MHz": 8.15, "highest_NQR_line_MHz": 1.73}, "V3": {"Vzz_1e21_V_per_m2": -7.2, "asymmetry": 0.42, "Vzz_axis": "towards a neighbouring O", "isotope": "51V", "quadrupole_coupling_size_MHz": 9.05, "highest_NQR_line_MHz": 1.91}, "V4": {"Vzz_1e21_V_per_m2": -6.87, "asymmetry": 0.62, "Vzz_axis": "towards a neighbouring O", "isotope": "51V", "quadrupole_coupling_size_MHz": 8.64, "highest_NQR_line_MHz": 1.78}, "V5": {"Vzz_1e21_V_per_m2": -7.19, "asymmetry": 0.35, "Vzz_axis": "towards a neighbouring O", "isotope": "51V", "quadrupole_coupling_size_MHz": 9.03, "highest_NQR_line_MHz": 1.91}, "O1": {"Vzz_1e21_V_per_m2": -1.74, "asymmetry": 0.54, "isotope": "17O", "quadrupole_coupling_size_MHz": 1.08, "highest_NQR_line_MHz": 0.308}, "O2": {"Vzz_1e21_V_per_m2": -2.1, "asymmetry": 0.3, "isotope": "17O", "quadrupole_coupling_size_MHz": 1.3, "highest_NQR_line_MHz": 0.383}, "O3": {"Vzz_1e21_V_per_m2": 1.48, "asymmetry": 0.99, "isotope": "17O", "quadrupole_coupling_size_MHz": 0.913, "highest_NQR_line_MHz": 0.242}, "O4": {"Vzz_1e21_V_per_m2": -4.35, "asymmetry": 0.69, "isotope": "17O", "quadrupole_coupling_size_MHz": 2.69, "highest_NQR_line_MHz": 0.75}, "O5": {"Vzz_1e21_V_per_m2": -1.97, "asymmetry": 0.76, "isotope": "17O", "quadrupole_coupling_size_MHz": 1.22, "highest_NQR_line_MHz": 0.337}, "O6": {"Vzz_1e21_V_per_m2": -4.25, "asymmetry": 0.61, "isotope": "17O", "quadrupole_coupling_size_MHz": 2.63, "highest_NQR_line_MHz": 0.744}, "O7": {"Vzz_1e21_V_per_m2": -3.35, "asymmetry": 0.19, "isotope": "17O", "quadrupole_coupling_size_MHz": 2.08, "highest_NQR_line_MHz": 0.618}, "O8": {"Vzz_1e21_V_per_m2": 1.42, "asymmetry": 0.9, "isotope": "17O", "quadrupole_coupling_size_MHz": 0.88, "highest_NQR_line_MHz": 0.236}, "O9": {"Vzz_1e21_V_per_m2": -1.46, "asymmetry": 0.67, "isotope": "17O", "quadrupole_coupling_size_MHz": 0.906, "highest_NQR_line_MHz": 0.253}, "O10": {"Vzz_1e21_V_per_m2": -3.5, "asymmetry": 0.05, "isotope": "17O", "quadrupole_coupling_size_MHz": 2.16, "highest_NQR_line_MHz": 0.649}, "O11": {"Vzz_1e21_V_per_m2": 2.65, "asymmetry": 0.51, "isotope": "17O", "quadrupole_coupling_size_MHz": 1.64, "highest_NQR_line_MHz": 0.471}, "O12": {"Vzz_1e21_V_per_m2": -2.77, "asymmetry": 0.39, "isotope": "17O", "quadrupole_coupling_size_MHz": 1.71, "highest_NQR_line_MHz": 0.5}, "O13": {"Vzz_1e21_V_per_m2": 2.86, "asymmetry": 0.44, "isotope": "17O", "quadrupole_coupling_size_MHz": 1.77, "highest_NQR_line_MHz": 0.512}, "O14": {"Vzz_1e21_V_per_m2": -1.88, "asymmetry": 0.12, "isotope": "17O", "quadrupole_coupling_size_MHz": 1.17, "highest_NQR_line_MHz": 0.349}, "O15": {"Vzz_1e21_V_per_m2": -2.8, "asymmetry": 0.82, "isotope": "17O", "quadrupole_coupling_size_MHz": 1.73, "highest_NQR_line_MHz": 0.472}, "O16": {"Vzz_1e21_V_per_m2": -1.63, "asymmetry": 0.49, "isotope": "17O", "quadrupole_coupling_size_MHz": 1.01, "highest_NQR_line_MHz": 0.29}}}, "structure": {"cell": {"a": 5.954, "b": 5.962, "c": 10.108, "alpha": 73.96, "beta": 73.41, "gamma": 60.03}, "sites": [["Mg", "1a", 0, 0, 0], ["Mg", "1a", 0.0044, 0.4961, -0.0018], ["Mg", "1a", 0.2471, 0.2569, 0.2537], ["Mg", "1a", 0.3092, 0.3134, 0.5718], ["Mg", "1a", 0.4988, 0.5007, 1.0001], ["Mg", "1a", 0.5026, 0.9949, 0.0019], ["Mg", "1a", 0.6827, 0.6863, 0.4312], ["Mg", "1a", 0.7477, 0.7479, 0.747], ["V", "1a", -0.0041, 0.0006, 0.4975], ["V", "1a", 0.2422, 0.7433, 0.2563], ["V", "1a", 0.2612, 0.7476, 0.7459], ["V", "1a", 0.7363, 0.2589, 0.2487], ["V", "1a", 0.7473, 0.2571, 0.7514], ["O", "1a", 0.103, 0.1146, 0.6259], ["O", "1a", 0.128, 0.1206, 0.1256], ["O", "1a", 0.1118, 0.6636, 0.6261], ["O", "1a", 0.1408, 0.6276, 0.1256], ["O", "1a", 0.3324, 0.8933, 0.3754], ["O", "1a", 0.3762, 0.8554, 0.8775], ["O", "1a", 0.3895, 0.3712, 0.8752], ["O", "1a", 0.3649, 0.4, 0.3653], ["O", "1a", 0.6105, 0.6247, 0.6363], ["O", "1a", 0.622, 0.613, 0.127], ["O", "1a", 0.6201, 0.143, 0.1251], ["O", "1a", 0.6634, 0.1128, 0.6239], ["O", "1a", 0.8606, 0.3747, 0.8752], ["O", "1a", 0.8803, 0.8682, 0.8767], ["O", "1a", 0.8808, 0.3408, 0.3732], ["O", "1a", 0.8709, 0.9022, 0.3731]], "relaxed_in": "r²SCAN+U (U = 1 eV on V)", "starting_structure": "a calculated one from the Materials Project"}, "ground_state": {"method": "r²SCAN+U", "program": "dft", "energy_above_hull_meV_per_atom": 44, "magnetic_order": "antiferromagnetic", "kind_of_order_is_decided_in_this_method": false}, "notes_on_the_results": {"notes": ["By Löwdin's projections, V1's d orbitals hold 3.17 electrons, and dxy + dx²−y² − (dxz + dyz)/2 − dz² is +0.55, with z along the axis of Vzz; V3's d orbitals hold 3.32 electrons, and dxy + dx²−y² − (dxz + dyz)/2 − dz² is −0.65, with z along the axis of Vzz; V5's d orbitals hold 3.32 electrons, and dxy + dx²−y² − (dxz + dyz)/2 − dz² is −0.69, with z along the axis of Vzz. These counts move charge from anions to cations, so they compare only between sites with like neighbours, and to about 0.03 electron. A positive imbalance makes Vzz more positive, but uneven p orbitals, which aren't counted, often outweigh it.", "Where the asymmetry is near 1, Vzz's sign and axis say little.", "The remaining notes are on the crystal's structure and ground state.", "The magnetic order is undecided, since the lowest states are too close to rank with confidence.", "The electrons with a U may settle in several states, and this is the lowest that a search found in this cell."]}, "run_times": {"this_property": ["r²SCAN+U single point with electric field gradients (58 atoms, 80 k-points, spin-polarised): 9.7 min on 16 vCPUs (AMD EPYC).", "r²SCAN+U single point (58 atoms, 80 k-points, spin-polarised): 11 min on 16 vCPUs (AMD EPYC).", "Together these used 5.5 vCPU-hours."]}}